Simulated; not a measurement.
{"step": "BHBr2* → BHBr* + Br*", "face": "Mo(110)", "about": "Part of a network of reactions for the thermal atomic layer deposition of Mo on itself. The slab was cut from the crystal at rev-vdW-DF2's lattice (a = 3.149 Å), and is 6.7 Å thick, with its lowest 50% of atoms held. In rev-vdW-DF2's tests of this slab with Cl, CO and an adatom, a finer k-mesh than the energies' moved an energy of adsorption by up to 0.03 eV (1.5%), a wider cell (where the site was the same) by 0.02 eV (0.8%), and more held layers by 0.02 eV (0.9%), where the percentages are of those energies' mean size. ", "method": "Plane-wave PAW DFT in our DFT code. rev-vdW-DF2 made the structures and vibrations, from starts that learned potentials proposed, and r²SCAN+rVV10, optB88-vdW and RPBE are single points on those structures. optB88-vdW is close kin to rev-vdW-DF2, so their agreement shows little, and RPBE has no dispersion, so it binds large fragments too weakly. A star marks what is adsorbed. Each fragment is alone in its cell on a clean face, where a film that grows is crowded and rough. Energies are electronic, with no zero-point energy unless they say so. The slab is Mo64, with its lowest 32 atoms held, in a cell of 1.12 nm² by 22.5 Å, with a dipole correction. Its k-mesh is 2×2 shifted for structures and 3×3 for energies, which are extrapolated from a Gaussian smearing of 0.2 eV. Each energy had a search for lower electronic states. rev-vdW-DF2's also tested for a magnet, and the other methods have spin only where it found one. Wavenumbers are with the slab held still, so by the reduced mass the stretch of a bond to one of its atoms is too low, by up to about half where that atom is much the lighter. Reactants and products are each at their lowest found, and apart, from runs that aren't among those timed here. Free molecules and solids were relaxed in rev-vdW-DF2 too, in cells and meshes of their own, and each method has one cutoff for them and the slab. Atoms count as bonded within 1.22 times the sum of their covalent radii plus 0.1 Å, and hollows of different stacking aren't told apart.", "search": "The learned potential PET-MAD began 18 scans and 40 guesses with the bonds half made, and refined the lowest, which it also tried at 24 other places. Another learned potential climbed from 32 copies of the lowest tops. DFT tried 1 of the lowest paths, and a lower one may exist. Moves between sites and conformers are taken to be faster than the step. One calculator jumped between all these structures, which is the likely cause of any warning on its trajectory's energy.", "known_errors": ["Against 15 barriers of small molecules on Ru, Rh, Ir and NiAl, derived from measurements (three are those of functionals that match molecular beams, one of them RPBE), the mean absolute error was 0.41 eV (46% of the mean size) in rev-vdW-DF2, 0.50 (55%) in r²SCAN+rVV10, 0.35 (39%) in optB88-vdW and 0.16 (18%) in RPBE. On average rev-vdW-DF2 put the 7 from the gas 0.56 eV (77%) too low, the 5 splittings on the surface 0.29 eV (31%) too low and the 3 recombinations 0.28 eV (22%) too high. In rev-vdW-DF2, 29 differences between them of over 0.2 eV (0.87 on average) were 58% off, and 86% had the right sign. So rev-vdW-DF2 missed our pass mark (0.2 eV and 25%, with differences under 50% off and 85% right in sign). RPBE met it. Trends between faces are barely tested. No measured case had a halogen, a precursor or a large ligand, or was on Mo or a silicide.", "A random 162 steps were searched again on PET-MAD alone, about three times as hard and from another seed. In rev-vdW-DF2 its top was over 0.1 eV lower (about 14% of a typical barrier) in 24, and that much higher in 11. Only 10 of the lower ones were converged saddles that lead to the products, and those were at most 0.5 eV lower.", "As a test of the program alone, VASP made r²SCAN+rVV10 single points on the same structures for 1099 steps of smaller fragments without spin. Its barriers differed from our DFT code's by a mean 0.004 eV (0.6% of their mean size), and by at most 0.03."], "outcome": "The top is a saddle that was converged on DFT's forces, with a negative curvature along its mode. DFT relaxations from its two sides gave the structures before and after it. Those could stop at 0.05 eV/Å, so either may be a shelf and no true minimum. The saddle's mode hardly changes the reacting B–Br distance, so it's mainly another motion, such as a turn, a slide or an approach to the slab.", "top_above_the_reactants_eV": {"rev-vdW-DF2": 0.01, "r²SCAN+rVV10": 0.01, "optB88-vdW": 0.02, "RPBE": 0.03, "range": "0.02 eV, of values near zero (0.01 eV without RPBE)"}, "top_above_the_free_molecule_eV": {"rev-vdW-DF2": -2.77, "r²SCAN+rVV10": -3.03, "optB88-vdW": -2.67, "RPBE": -1.71, "range": "1.32 eV, 52% of their mean size (0.36 eV without RPBE)", "signs": "agree"}, "reaction_energy_eV": {"rev-vdW-DF2": -1.13, "r²SCAN+rVV10": -1.25, "optB88-vdW": -1.12, "RPBE": -1.11, "range": "0.14 eV, 12% of their mean size (0.13 eV without RPBE)", "signs": "agree"}, "rates": {"about": "By transition-state theory, at kT/h over the highest in free energy of the top and the two sides, with no tunnelling, diffusion or count of equivalent paths. Where two fragments meet, a constant is per site, and is to be multiplied by both coverages. The adsorbate's atoms vibrate harmonically on a rigid slab, with imaginary modes and those under 50 cm⁻¹ raised to that, which understates the entropy of what is loosely bound.", "°C": [200, 300, 400], "forward": {"rev-vdW-DF2_zero_point_change_to_the_top_eV": -0.01, "rev-vdW-DF2_prefactor_over_the_top_at_300_°C_per_s": "1.7e+12", "log10_rate_constant_per_s": {"rev-vdW-DF2": [12.1, 12.2, 12.2], "r²SCAN+rVV10": [12.2, 12.2, 12.2], "optB88-vdW": [12.1, 12.2, 12.2], "RPBE": [12.0, 12.0, 12.1], "range": [0.2, 0.2, 0.1], "range_without_RPBE": [0.1, 0.0, 0.0]}}, "backward": {"rev-vdW-DF2_zero_point_change_to_the_top_eV": 0.01, "rev-vdW-DF2_prefactor_over_the_top_at_300_°C_per_s": "9.0e+11", "log10_rate_constant_per_s": {"rev-vdW-DF2": [-0.3, 1.8, 3.3], "r²SCAN+rVV10": [-1.6, 0.7, 2.4], "optB88-vdW": [-0.2, 1.9, 3.4], "RPBE": [-0.3, 1.8, 3.3], "range": [1.4, 1.2, 1.0], "range_without_RPBE": [1.4, 1.2, 1.0]}}, "from_the_gas": {"about": "Of an ideal gas that is trapped at every collision, and then either leaves or takes this step, on 15 sites a nm².", "collisions_per_site_and_s_at_10_Pa": [6200.0, 5600.0, 5200.0], "log10_chance_per_collision": {"rev-vdW-DF2": [0.0, 0.0, 0.0], "r²SCAN+rVV10": [0.0, 0.0, 0.0], "optB88-vdW": [0.0, 0.0, 0.0], "RPBE": [0.0, 0.0, 0.0], "range": [0.0, 0.0, 0.0], "range_without_RPBE": [0.0, 0.0, 0.0]}}}, "in_rev-vdW-DF2": {"apart": {"BHBr2*": "Br to 1 Mo (×2); B to 3 Mo; H to 1 Mo", "BHBr*": "B to 4 Mo; H to 1 Mo; Br to 1 Mo", "Br*": "Br to 3 Mo"}, "along_the_path": {"before": {"eV_against_the_top_on_the_structures_mesh": 0.0, "parting_B2–Br4_Å": 2.12, "bonded": "Br to 1 Mo (×2); B to 3 Mo; H to 1 Mo"}, "top": {"eV_against_the_top_on_the_structures_mesh": 0.0, "parting_B2–Br4_Å": 2.14, "bonded": "Br to 1 Mo (×2); B to 3 Mo; H to 1 Mo"}, "after": {"eV_against_the_top_on_the_structures_mesh": -0.96, "parting_B2–Br4_Å": 3.28, "bonded": "Br to 2 Mo; B to 3 Mo; H to 1 Mo; Br to 3 Mo"}}, "at_the_top": {"bonds_to_the_slab_Å": {"Br1–Mo(s)": [2.69], "B2–Mo(s)": [2.26, 2.41, 2.5], "H3–Mo(s)": [1.95], "Br4–Mo(s)": [2.65]}, "own_bonds_Å": {"Br1–B2": 2.06, "B2–H3": 1.28, "B2–Br4": 2.14}, "bader_charge_e": -0.83, "bader_charges_e": {"Br1": -0.47, "B2": 0.57, "H3": -0.51, "Br4": -0.43}, "work_function_eV": {"clean": 4.84, "with_it": 4.6}, "d_band_centre_of_the_bonded_atoms_when_clean_eV": -0.21, "largest_move_of_a_slab_atom_Å": 0.11, "wavenumbers_cm-1": "14i 51 74 113 125 159 310 378 524 765 1216 1930", "structure_Å": "Br1 0.00 0.00 2.77; B2 0.12 1.77 1.72; H3 -0.97 2.40 1.95; Br4 1.56 3.05 2.64; Mo(s) -0.13 -0.11 0.08; Mo(s) -1.15 2.54 0.01; Mo(s) 1.72 2.48 0.07"}}, "notes": ["No barrier was sought between the gas and its adsorbed state."], "run_times": ["a search for a fragment's poses with the learned potential PET-MAD (68 atoms): 613 s on 16 vCPUs (Intel Xeon).", "a search for a step's saddles with the learned potential PET-MAD (68 atoms): 534 s on 16 vCPUs (Intel Xeon).", "rev-vdW-DF2 search for a saddle and its ends in our DFT code, with the learned potential PET-MAD choosing the steps, 2 runs (68 atoms): 451 to 775 s each on 16 vCPUs (Intel Xeon).", "rev-vdW-DF2 relaxation of a slab in our DFT code (64 atoms): 29 s on 16 vCPUs (AMD EPYC).", "rev-vdW-DF2 single point on a slab in our DFT code, with a search for lower electronic states, 3 runs (64 to 68 atoms): 19 to 558 s each on 16 vCPUs (AMD EPYC, Intel Xeon).", "r²SCAN+rVV10 single point on a slab in our DFT code, with a search for lower electronic states, 2 runs (64 to 68 atoms): 123 to 204 s each on 16 vCPUs (AMD EPYC, Intel Xeon).", "optB88-vdW single point on a slab in our DFT code, with a search for lower electronic states, 2 runs (64 to 68 atoms): 37 to 57 s each on 16 vCPUs (AMD EPYC, Intel Xeon).", "RPBE single point on a slab in our DFT code, with a search for lower electronic states, 2 runs (64 to 68 atoms): 32 to 55 s each on 16 vCPUs (AMD EPYC, Intel Xeon).", "searches for saddles and their ends with a learned potential, and not DFT (68 atoms): 20 s on one shared H100.", "rev-vdW-DF2 force constants of an adsorbate by finite differences in our DFT code (68 atoms): 478 s on 16 vCPUs (AMD EPYC)."]}